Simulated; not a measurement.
{"formula": "GeS", "space_group": "Pnma", "property": "relaxed structure and ground state", "method": {"name": "PBE0", "program": "dft", "in_general": "The crystal is relaxed with density functional theory in a plane-wave PAW code, using PBE0, a hybrid functional with a quarter of exact exchange, with spin. DFT starts from a learned potential's guess (PET-MAD or PET-OMat) where that lies near the starting structure, and from the starting structure too where the guess goes far. A few collinear magnetic orders are tried wherever a moment survives, and the relaxation keeps the starting symmetry unless such an order lowers it. All this is at 0 K, for perfectly ordered crystals, without zero-point energy, spin–orbit coupling, a Hubbard U or long-range dispersion forces. Here r²SCAN relaxes each crystal first and searches its magnetic orders. PBE0 then relaxes it again on a coarser k-mesh, and its energy is corrected to the usual mesh by the change that r²SCAN shows between the two. In HSE06, where we tested it, that leaves an error of about 2 meV per atom in an insulator, and up to 20 in a metal. Where both functionals give a crystal no moments and a gap of over 0.15 eV, and r²SCAN shows that the coarser mesh displaces its structure, that is corrected in the same way."}, "structure": {"cell": {"a": 10.854, "b": 3.591, "c": 4.505}, "sites": [["Ge", "4c", 0.1285, 0.25, 0.1355], ["S", "4c", 0.3441, 0.25, 0.9897]], "relaxed_in": "PBE0", "starting_structure": "a measured one from the Crystallography Open Database", "before_relaxation": {"space_group": "Pnma", "cell": {"a": 10.47, "b": 3.641, "c": 4.297}, "sites": [["Ge", "4c", 0.122, 0.25, 0.127], ["S", "4c", 0.3491, 0.25, 0.9989]]}}, "values": {"volume_Å3_per_atom": 21.95, "density_g_per_cm3": 3.96, "formation_energy_eV_per_atom": -0.242, "band_gap_eV": 2.36, "least_direct_gap_eV": 2.36, "magnetic_order": "none"}, "measured": ["Measured at an unlisted temperature: a = 10.470 Å, b = 3.641 Å and c = 4.297 Å (Bissert and Hesse, Acta Crystallographica B 34, 1322, 1978; COD 2107064). The relaxed volume is 7.2% larger. In the measured cell, the relaxed fractional coordinates put every atom within 0.08 Å of its measured place."], "notes_on_the_results": {"notes": ["Relaxed GeS: space group Pnma, 8 atoms in the primitive cell, 21.95 Å³ per atom, 3.96 g/cm³", "Neighbours: Ge has 3 S (2 at 2.42 and 1 at 2.43 Å) [GeS₃ trigonal pyramid]. S has 3 Ge (2 at 2.42 and 1 at 2.43 Å). The shortest Ge–Ge distance is 3.53 Å.", "The strongest bonds, judged by their lengths, form layers, and the shortest contact between those is Ge–S at 3.52 Å.", "Formation energy: −0.242 eV per atom, from Ge (space group Fd-3m) and orthorhombic S₈ (space group Fddd).", "Magnetism: no moments.", "r²SCAN had relaxed the crystal to 22.11 Å³ per atom.", "Band gap (PBE0): 2.36 eV, direct, at Γ. On this structure r²SCAN's gap is 1.30 eV, and direct."]}, "run_times": {"this_calculation": ["r²SCAN single point, 3 runs (8 atoms): from 3 s (32 k-points) to 10 s (60 k-points, spin-polarised) on 4 vCPUs (Intel Xeon), summing to 20 s.", "r²SCAN relaxation (8 atoms, 60 k-points, 8 steps): 24 s on 4 vCPUs (Intel Xeon).", "r²SCAN relaxation (8 atoms, 216 k-points, 6 steps): 14 s on 16 vCPUs (Intel Xeon).", "PBE0 relaxation (8 atoms, 32 k-points, 7 steps): 2.0 min on 16 vCPUs (Intel Xeon).", "r²SCAN single point with band energies, 3 runs (8 atoms, 60 k-points): from 3 s (bands at 10 k-points) to 10 s (bands at 94 k-points) on 4 vCPUs (Intel Xeon), summing to 17 s.", "PBE0 single point with band energies (8 atoms, 96 k-points, bands at 2 k-points): 55 s on 16 vCPUs (Intel Xeon).", "Together these used 54 vCPU-minutes."]}}